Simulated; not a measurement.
{"formula": "Ca3Mg2", "space_group": "Fdd2", "property": "optical response and colour of a metal", "method": {"name": "r²SCAN", "program": "dft", "known_error": "In our tests on 21 metals, its reflectance near 633 nm missed the measured one by 4 percentage points in the median, but by 19 to 28 in copper, TiN and AuAl₂, and in an earlier test by 38 in VN."}, "notes": ["The spectrum is that of independent particles, without local fields or spin–orbit coupling. The free electrons' damping isn't calculated, but taken as 0.1 eV. The transitions between bands are smeared by 0.1 eV, and their lifetimes, which would smooth peaks and dips, are left out.", "A reflectance is a flat surface's at normal incidence, and the colour is that of its mirror reflection in daylight. They and ε are means over polarisations. The film is free-standing and has that mean ε, and the sunlight is AM1.5G. The sphere is far smaller than the wavelength, and a value for a range is a mean over photon energy.", "The lowest plasmon is taken as the first energy at which ε₁ rises through zero with an ε₂ under 2, or under 5 if that zero is sharp. The strongest peak of energy loss can lie far higher. Over 8 eV ε₁ often grazes zero, so the plasmon can be many eV wide, and another zero could have counted. Its energy hasn't been tested against measurement."], "values": {"unscreened_plasma_energy_of_free_electrons_eV": 3.85, "least_unscreened_plasma_energy_over_polarisations_eV": 3.64, "polarisation_of_plasmon_and_onset": "along c", "lowest_plasmon_eV": 9.32, "interband_onset_eV": null, "reflectance_percent": {"450 nm": 67, "550 nm": 78, "633 nm": 81, "650 nm": 81}, "permittivity_at_633_nm": {"ε1": -11, "ε2": 4.6}, "interband_ε2": {"0.5 eV": 103, "0.75 eV": 37, "1 eV": 19, "1.25 eV": 11, "1.5 eV": 6.8, "2 eV": 4.2, "3 eV": 2.6, "5 eV": 2.7}, "plasmonic_quality_−ε1/ε2_at_633_nm": 2.4, "colour_CIELAB": {"L*": 91, "a*": -1, "b*": 8, "C*": 8}, "sunlight_absorbed_by_an_opaque_piece_percent": 19, "daylight_through_a_10_nm_film_percent": 58, "width_of_hyperbolic_range_eV": 0.0, "absorption_of_a_small_sphere_in_water_um2_per_um3": {"400 to 700 nm": 55, "700 to 1350 nm": 3.1}, "mean_interband_ε2_from_800_to_2500_nm": 27}, "structure": {"cell": {"a": 12.097, "b": 17.352, "c": 6.515}, "sites": [["Ca", "8a", 0, 0, 0], ["Ca", "16b", 0.0363, 0.1048, 0.4985], ["Mg", "16b", 0.0196, 0.2029, 0.9657]], "relaxed_in": "r²SCAN", "starting_structure": "a calculated one from the Alexandria database"}, "ground_state": {"method": "r²SCAN", "program": "dft", "energy_above_hull_meV_per_atom": 113, "magnetic_order": "none"}, "notes_on_the_results": {"notes": ["The free electrons' plasma energy is 3.85 eV (3.6 along a, 3.8 along b and 4.1 along c). The plasmon is given for light polarised along c, where the crystal conducts best. With the transitions between bands, the lowest plasmon lies at 9.32 eV, where that polarisation's ε₁ rises through zero and ε₂, with the free electrons' part, is 0.19.", "For light polarised along c, the ε₂ of the transitions between bands is already over 1 at 0.3 eV, the lowest energy that is looked at, so no onset is given. A clear window, in which it stays under 1 just above the plasmon, is looked for only where the plasmon lies under 5 eV.", "At 633 nm, depending on the polarisation, it reflects 79% along a, 78% along b and 86% along c, a contrast of 8 points.", "Between 0.5 and 5 eV, a small sphere of it in water absorbs with its most prominent peak at 3.12 eV, where its cross-section for each volume is 143 μm² per μm³ and ε is −3.6 + 1.7i for the polarisation that absorbs most. The sphere's plasmon needs ε₁ near −3.5 and a small ε₂.", "The remaining notes are on the crystal's structure and ground state.", "Another structure of this formula, one from Alexandria in space group P4/mbm, lies 62 meV per atom below the crystal."]}, "run_times": {"this_property": ["r²SCAN single point with independent-particle optics (10 atoms, 192 k-points, 173 bands, k·p interpolation between the k-points): 5.7 min on 4 vCPUs (Intel Xeon)."]}}